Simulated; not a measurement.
{"formula": "Bi2PdO4", "space_group": "P4/ncc", "property": "refractive index and optical absorption", "method": {"name": "r²SCAN by independent particles, moved to HSE06's gap, without excitons, local fields, phonons or spin–orbit coupling", "program": "dft", "known_error": "In our tests on 54 crystals with direct gaps over 1.2 eV, it missed the refractive index measured below the gap by 3% on average, while Abbe numbers were about a quarter too high, and absorption near the edge was often only half the measured."}, "notes": ["The onsets share the error of HSE06's gap. We have no test on such crystals, and in our tests on nine compounds of Pd, Pt or Ir without moments, none an oxide, fluoride or chloride, HSE06 missed the measured gap by 0.3 eV on average, either way.", "Coordinates of k are in the reciprocal axes of the conventional cell."], "caution": "Some of these results are doubtful; see the notes after them.", "structure": {"origin_choice": 2, "cell": {"a": 8.654, "c": 5.948}, "sites": [["Bi", "8f", 0.0787, 0.9213, 0.25], ["Pd", "4c", 0.25, 0.25, 0.0811], ["O", "16g", 0.0432, 0.1406, 0.0879]], "relaxed_in": "r²SCAN", "starting_structure": "a measured one from the Crystallography Open Database"}, "values": {"refractive_index_at_long_wavelengths": 2.39, "electronic_permittivity": 5.71, "refractive_index_at_589_nm": 2.53, "refractive_index_at_589_nm_by_polarisation": {"across c": 2.52, "along c": 2.57}, "birefringence_at_long_wavelengths": 0.002, "birefringence_at_589_nm": 0.049, "abbe_number": null, "onset_of_direct_absorption_at_1_per_μm_eV": 2.54, "onset_above_band_gap_eV": 1.07, "onset_of_direct_absorption_at_10_per_μm_eV": 3.59, "direct_absorption_at_589_nm_per_μm": 0, "efficiency_of_an_ideal_solar_cell_0.5_μm_thick_by_direct_absorption_percent": 6.1}, "ground_state": {"method": "r²SCAN", "program": "dft", "energy_above_hull_meV_per_atom": 0, "magnetic_order": "none"}, "notes_on_the_results": {"notes": ["Every transition is moved up by 1.30 eV, which makes the least direct gap 2.11 eV, as in HSE06. The band gap in HSE06 is 1.46 eV, and without phonons nothing is absorbed between the two.", "The transition across r²SCAN's least direct gap, at a point near k = (0.03, 0.03, 0.13), is forbidden or nearly so: its Kane energy 2|p|²/m is under 0.01 eV. The first transition at that point whose mean Kane energy is 1 eV or more lies 2.28 eV higher.", "Direct absorption that is under 1 per μm, but can still matter in a thick piece, begins at the least direct gap of 2.11 eV.", "Some polarisation reaches 1 per μm at 2.52 eV, and at 2.63 eV all of them do, a spread of 0.12 eV. By axis, it is first reached at 2.63 eV across c and 2.52 eV along c.", "Up to 9 eV, the mean ε₂, smoothed, has peaks of 3.3 at 4.2 eV, 8.0 at 6.1 eV and 8.5 at 7.1 eV.", "The mean index rises by 0.2524 from 656 to 486 nm, for an Abbe number of 6.1, which doesn't count, since the crystal absorbs at or near those wavelengths.", "Sunlight (AM1.5G) offers 30.4 mA/cm² above the band gap of 1.46 eV, of which a film 500 nm thick on a mirror, with no reflection at its front, absorbs 5.9 by direct transitions. With only the radiative loss of a perfect absorber with that gap, a film's efficiency would be 6.1%. With so indirect a gap a real film also absorbs with a phonon's help, as silicon does, and could be far more efficient. That is as uncertain as the absorption near the edge.", "The shift exceeds the gap that it corrects, so the strength of the absorption near the edge is uncertain. If p, d or f levels of Bi form a band edge, spin–orbit coupling mixes them, which can brighten a weak or forbidden transition, though not one that parity forbids, and can shrink the spread between polarisations.", "The remaining notes are on the crystal's structure and ground state.", "The ground state's band edges weren't searched for again with spin–orbit coupling, so its gap with that may be too wide.", "In r²SCAN, a gap as narrow as this crystal's is often half the real one, or less."]}, "run_times": {"this_property": ["HSE06 single point with band energies (28 atoms, 54 k-points, bands at 3 k-points): 47 s on 32 vCPUs (AMD EPYC).", "r²SCAN single point with independent-particle optics, 2 runs (28 atoms, 72 k-points): 36 s (1 k-point for the optics, 57 empty bands) and 17 min (112 empty bands) on 4 vCPUs (AMD EPYC).", "Together these used 95 vCPU-minutes."]}}